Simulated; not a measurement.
{"formula": "La2Rh3PtP4", "space_group": "P-4m2", "property": "relaxed structure and formation energy", "method": {"name": "r²SCAN", "program": "dft", "known_error": "On compounds other than oxides and halides in our tests, it missed measured formation enthalpies by 0.06 eV per atom and volumes by 1.6% on average. Its competing phases and elements may have used any of our builds. Put on one zero, their energies agreed within 0.13 meV per atom in nine of ten, but about one magnetic run in fifty ended in another state."}, "notes": ["A learned potential took the relaxation's first steps, and DFT finished it. No distortion of lower symmetry was looked for, except any that an order of spins or orbitals brings, so the crystal may be unstable against one.", "The values with spin–orbit coupling rest on a further run, with no atom moved and the spins started along c. All the others leave it out.", "The hull is built from a list of measured and predicted phases of these elements, in the same method. Most of those were relaxed by a learned potential and then loosely by DFT, which in a few left the potential's cell as it was.", "In our tests the cohesive energies of 22 transition metals missed by 0.4 eV per atom on average, and a compound carries its elements' errors in proportion.", "The states at the Fermi level are averaged over about 0.1 eV.", "A label such as Rh1 counts that element's sites, in the structure's order.", "The formation energy is relative to double hcp La, fcc Rh, fcc Pt and black P (measured enthalpies usually start from red P or else from white P, which lies higher).", "Our list of phases has no other structure of this formula, so none was compared.", "The magnetic orders were compared without spin–orbit coupling, which is strong on Rh, and can change which is lowest."], "caution": "Some of these results are doubtful; see the notes after them.", "values": {"formation_energy_eV_per_atom": -1.206, "energy_above_hull_meV_per_atom": 39, "cohesive_energy_eV_per_atom": 5.55, "band_gap_eV": 0.0, "states_at_fermi_level_per_eV_per_atom": 0.45, "unenhanced_sommerfeld_coefficient_mJ_per_K2_per_mol_of_atoms": 1.06, "density_g_per_cm3": 8.74, "volume_Å3_per_atom": 17.2, "magnetic_order": "antiferromagnetic", "kind_of_order_is_decided_in_this_method": false, "net_moment_μB_per_formula_unit": 0.0, "formation_energy_with_spin_orbit_eV_per_atom": -1.201, "band_gap_with_spin_orbit_eV": 0.0, "states_at_fermi_level_with_spin_orbit_per_eV_per_atom": 0.45, "dimensions_of_bonding": 3, "is_polar": false, "nearest_neighbours_Å": {"Rh–P": 2.36, "Pt–P": 2.51, "La–P": 3.15}, "neighbours": {"La": "8 P (4 at 3.15 and 4 at 3.20 Å), 7 Rh (6 at 3.26 and 1 at 3.37 Å) and 2 Pt at 3.26 Å [1 more P at 3.82 Å]", "Rh1": "4 P at 2.51 Å, 4 Pt at 2.99 Å and 4 La at 3.26 Å [RhP₄ tetrahedron, angles 107 to 115°]", "Rh2": "5 P (4 at 2.36 and 1 at 2.41 Å) and 5 La (4 at 3.26 and 1 at 3.37 Å) [distorted RhP₅ square pyramid]", "Pt": "4 P at 2.51 Å, 4 Rh at 2.99 Å and 4 La at 3.26 Å [PtP₄ tetrahedron, angles 107 to 115°]", "P1 and P2": "4 Rh at 2.36 Å and 4 La at 3.15 Å", "P3": "3 Rh (1 at 2.41 and 2 at 2.51 Å), 2 Pt at 2.51 Å and 4 La at 3.20 Å"}, "shortest_distances_of_other_pairs_Å": {"Rh–Rh": 3.65}, "lowest_mixture_of_other_formulas": [{"formula": "Rh2P", "space_group": "Fm-3m", "share_of_atoms": 0.45, "formation_energy_eV_per_atom": -0.844, "structure_is_from": "the Materials Project"}, {"formula": "LaP", "space_group": "Fm-3m", "share_of_atoms": 0.25, "formation_energy_eV_per_atom": -1.823, "structure_is_from": "the Materials Project"}, {"formula": "LaPtP", "space_group": "P6_3/mmc", "share_of_atoms": 0.225, "formation_energy_eV_per_atom": -1.553, "structure_is_from": "the Materials Project"}, {"formula": "PtP2", "space_group": "Pa-3", "share_of_atoms": 0.075, "formation_energy_eV_per_atom": -0.794, "structure_is_from": "the Materials Project"}], "energy_above_that_mixture_meV_per_atom": 39}, "structure": {"cell": {"a": 4.231, "c": 9.608}, "sites": [["La", "2g", 0, 0.5, 0.2575], ["Rh", "1a", 0, 0, 0], ["Rh", "2g", 0, 0.5, 0.6086], ["Pt", "1b", 0.5, 0.5, 0], ["P", "1c", 0.5, 0.5, 0.5], ["P", "1d", 0, 0, 0.5], ["P", "2g", 0, 0.5, 0.8596]], "relaxed_in": "r²SCAN", "before_relaxation": {"source": "a calculated one from the Alexandria database", "space_group": "P-4m2", "cell": {"a": 4.25, "c": 9.606}, "sites": [["La", "2g", 0, 0.5, 0.2582], ["Rh", "1a", 0, 0, 0], ["Rh", "2g", 0, 0.5, 0.6096], ["Pt", "1b", 0.5, 0.5, 0], ["P", "1c", 0.5, 0.5, 0.5], ["P", "1d", 0, 0, 0.5], ["P", "2g", 0, 0.5, 0.86]]}}, "notes_on_the_results": {"notes": ["Through its 8 P, La shares faces with 4 La and 5 Rh, edges with 4 La, 2 Rh and 2 Pt, and corners with 4 La, 8 Rh and 4 Pt. Through its 4 P, Rh1 shares edges with 4 La and 4 Pt, and corners with 8 La and 8 Rh (Rh–P–Rh 115 to 123°). Through its 5 P, Rh2 shares faces with 5 La, edges with 4 Rh, and corners with 4 La, 6 Rh (Rh–P–Rh 123 to 128°) and 2 Pt. Through its 4 P, Pt shares edges with 4 La and 4 Rh, and corners with 8 La, 4 Rh and 4 Pt (Pt–P–Pt 115°).", "The magnetic order is undecided, since the lowest states are too close to rank with confidence. DFT often gives a metal weak moments that the real one lacks, so this one's may not be real."]}, "run_times": {"relaxation_and_ground_state": ["The learned potential PET-MAD, first guess at the structure, which DFT may not use (10 atoms): 16 s on 4 vCPUs (Intel Xeon).", "r²SCAN single point, 12 runs: from 10 s (10 atoms, 196 k-points, light settings) to 36 s (20 atoms, 98 k-points, spin-polarised, light settings) on 4 vCPUs (AMD EPYC), summing to 4.1 min.", "r²SCAN single point, 8 runs (spin-polarised): from 17 s (20 atoms, 100 k-points, light settings) to 46 s (40 atoms, 144 k-points) on 16 vCPUs (AMD EPYC), summing to 3.7 min.", "r²SCAN relaxation, 2 runs (10 atoms, 256 k-points): 10 s (4 steps) and 20 s (spin-polarised, 5 steps) on 16 vCPUs (AMD EPYC).", "r²SCAN single point, 2 runs (20 atoms, spin-polarised, light settings): 51 s (108 k-points) and 76 s (128 k-points) on 16 vCPUs (AMD EPYC).", "r²SCAN single point with band energies (20 atoms, 288 k-points, bands at 100 k-points, spin-polarised): 45 s on 16 vCPUs (AMD EPYC).", "r²SCAN single point with density of states (20 atoms, 50 k-points, 400-point k-mesh for the density of states, spin-polarised): 25 s on 16 vCPUs (AMD EPYC).", "r²SCAN+SOC single point with density of states (20 atoms, 50 k-points, 400-point k-mesh for the density of states): 42 s on 16 vCPUs (AMD EPYC).", "Together these used 2.5 vCPU-hours."]}}